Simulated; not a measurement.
{"formula": "Li6Ce4F19", "space_group": "I23", "property": "orbital make-up of the electronic states", "method": {"name": "r²SCAN+U (U = 1 eV on Ce), with Löwdin's projections of the states", "program": "dft", "known_error": "We haven't tested it with a U on an f shell, and without a U another choice of orbitals often changes a share by 10 to 60% of itself, and typically moves a centre by 0.1 eV, or by 0.3 for an early metal's d and 0.7 for a metal's p."}, "notes": ["The DFT code projects the states on free atoms' orbitals, made orthogonal by Löwdin's method, and our own script averages over energy, so counts and shares are approximate.", "A shell's centre is the mean energy of the middle 80% of its filled states, over all its element's atoms, and its marks are the means around their 10% and 90% points. Its count includes its share of the bonds, so a formally empty shell has one too.", "What a shell has below the lowest energy that is counted, as in the 2s bands of N, O and F, is left out, so its count can be short.", "Energies are from the Fermi level, and states are counted down to −12 eV. A shell may have gaps between its marks, so its centre is a mean and needn't be a level. Weight in a distant band can pull a mark far out, and the centre too.", "The U lowers the filled states of the shell that it acts on and raises the empty ones, so these figures depend on its size.", "Densities of states are of both spins, and are converged to about 5%, except beside narrow peaks and in dips. Those at the Fermi level are averaged over about 0.1 eV, so beside a steep edge they take in its tail.", "Most metals' empty p shells aren't projected on, so their neighbours' counts and shares take in part of that weight.", "The d shell of Ce is wide enough to take in part of the neighbours' states, so its weight in the filled states and at the Fermi level can be too high.", "These states are calculated without spin–orbit coupling, which would split Ce 4f.", "The remaining notes are on the crystal's structure and ground state.", "r²SCAN+U can choose the wrong magnetic order, or give one to a crystal that really has none."], "caution": "The crystal's structure or ground state is in some doubt; see the notes after the results.", "structure": {"cell": {"a": 8.63}, "sites": [["Li", "12e", 0.1632, 0.5, 0], ["Ce", "8c", 0.1719, 0.1719, 0.1719], ["F", "2a", 0, 0, 0], ["F", "12d", 0.3145, 0, 0], ["F", "24f", 0.0563, 0.2895, 0.6879]], "relaxed_in": "r²SCAN+U (U = 1 eV on Ce)", "starting_structure": "a calculated one from the Alexandria database"}, "values": {"filled_shells": {"Ce 5d": {"electrons_per_atom": 1.0, "centre_eV": -5.51, "lower_mark_eV": -6.2, "upper_mark_eV": -4.2}, "Ce 4f": {"electrons_per_atom": 1.0, "centre_eV": -0.77, "lower_mark_eV": -4.8, "upper_mark_eV": 0.0}, "F 2p": {"electrons_per_atom": 5.6, "centre_eV": -4.54, "lower_mark_eV": -5.9, "upper_mark_eV": -3.4}}, "states_at_the_fermi_level_per_eV_per_atom": 0.61, "mean_states_per_eV_per_atom_in_ranges_from_the_fermi_level": {"−1.5 to 0 eV": 0.069, "−0.3 to 0 eV": 0.34, "0 to 0.3 eV": 0.11, "0 to 1.5 eV": 0.023}, "shares_at_the_fermi_level_percent": {"Ce 4f": 98, "F 2p": 2}, "states_at_the_fermi_level_per_eV_per_atom_of_its_element": {"Ce 5d": 0.006, "Ce 4f": 4.29, "F 2p": 0.018}}, "ground_state": {"method": "r²SCAN+U", "program": "dft", "energy_above_hull_meV_per_atom": 3, "magnetic_order": "ferromagnetic", "kind_of_order_is_decided_in_this_method": false}, "notes_on_the_results": {"notes": ["Within 1.5 eV of the Fermi level the density of states, per eV and atom and averaged over about 0.1 eV, is highest (0.94) at the upper end of that range. Unaveraged, it is under 0.002, as in a gap or a very light band, from about −3.11 to −0.06 eV.", "The remaining notes are on the crystal's structure and ground state.", "The magnetic order is undecided, since the lowest states are too close to rank with confidence.", "An order of the f orbitals shifts atoms by up to 0.02 Å, which is averaged out in the structure that is given.", "The electrons with a U may settle in several states, and this is the lowest that a search found in this cell.", "The ground state's Fermi level lies less than 0.1 eV above a gap of about 3.1 eV, with 3 electrons between them for every 29 atoms, and less than 0.1 eV below a gap of about 1.5 eV, with 1 hole between them for every 29 atoms. A functional without exact exchange, or a high symmetry, can spread out a carrier that the real crystal traps.", "The crystal comes out as a metal with its U, which suits insulators: a U favours moments, and an order of charges or orbitals that would open a gap can be missed."]}, "run_times": {"this_property": ["r²SCAN+U single point with density of states, with its SCF unconverged (29 atoms, 6×6×6 k-mesh, 11×11×11 k-mesh for the density of states, spin-polarised): 32 min on 16 vCPUs (Intel Xeon).", "r²SCAN+U single point with density of states, with its SCF unconverged (29 atoms, 9×9×9 k-mesh, 11×11×11 k-mesh for the density of states, spin-polarised): 44 min on 32 vCPUs (Intel Xeon).", "r²SCAN+U single point with density of states, 2 runs (29 atoms, 11×11×11 k-mesh for the density of states, spin-polarised): 31 min (9×9×9 k-mesh) and 63 min (6×6×6 k-mesh) on 32 vCPUs (Intel Xeon).", "r²SCAN+U single point with density of states, out of memory (29 atoms, 9×9×9 k-mesh, 11×11×11 k-mesh for the density of states, spin-polarised): 9 s on 32 vCPUs (Intel Xeon).", "Together these used 82 vCPU-hours."]}}